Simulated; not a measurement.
{"film": "amorphous In–Ga–Zn oxide (In:Ga:Zn = 2:3:1)", "defect": "an oxygen vacancy", "method": "Plane-wave PAW DFT in VASP 6.6.1, with the potentials In_d, Ga_d_GW, Zn, O and H, at 450 eV, in a periodic amorphous cell of about 72 metal atoms, made self-consistent at the one k-point (¼, ¼, ¼). Each run begins with a rough one in PBEsol, which in a charged cell gives a BRMIX warning, as it starts from neutral atoms. Every run is a single point at a structure that r²SCAN relaxed in our DFT code, in a cell that a learned potential had quenched. A defect's structure is a minimum from a search about one site. It needn't be the lowest there, nor its charge the stable one. The cell has one defect for about 100 O, and a uniform background cancels any charge. Its O are matched to the perfect film's by the least movement, which also names any vacant site, and a distance from the defect is from the nearest of that site and its H. The O K edge is the absorption of X-rays by one O's 1s electron, in the dipole approximation, as the mean of three polarisations. The cell is made self-consistent, without spin, with a whole 1s electron or half of one taken from that O and from the cell, in the meta-GGA r²SCAN or LAK. With that density held, the empty levels are found at four special k-points. A line's energy is its level, plus the cost in total energy of the whole hole in the same functional, plus one constant for each method, which puts crystalline ZnO's highest peak at 537.6 eV, the median of seven published spectra, which span 1.1 eV. Lines are Gaussians, 1 eV wide at half height, and there are no vibrations or excitations of a second electron. Everything is for 528 to 548 eV. The edge is where the cross-section first reaches 0.25 Mb, the mean energy is weighted by it, and a peak is a maximum that stands out by 3% of the highest. An initial-state shift is the depth of r²SCAN's 1s level with no hole, less the mean in the perfect cell. For that, the levels of the half of the atoms that lie furthest from the defect are aligned with the perfect cell's. The O is the hydroxyl's, or at a vacancy the one within 4 Å whose level the vacancy changes most, up or down. It's compared with the O at the same site of the perfect film. A film's spectrum would be the mean over all its O. The initial-state shifts aren't corrected for the charged defect's periodic images or background. In, Ga and Zn count as bonded to O within 2.65, 2.35 and 2.5 Å, and to H within 2.45, 2.2 and 2.25, and H to O within 1.3.", "film's_making": "The film is modelled by 8 cubic, periodic and stoichiometric cells of 174 atoms, with no surface and no hydrogen of their own. A learned potential cooled each from a melt, at 10 K/ps from 1,900 to 700 K, at no pressure. r²SCAN relaxed the cells to zero pressure, though a cube keeps a shear stress of about 1 GPa, and aged them: it put a vacancy (neutral, and +2) or a proton at each O, or a hydride beside each metal atom, relaxed, undid that and relaxed again, and kept any form that was over 0.04 eV lower with no O–O or metal–metal bond. A wider search can still find lower ones. A sputtered or ALD film isn't made so, and its structure may differ.", "known_errors": "At three sites in r²SCAN with a whole hole, a 3×3×3 mesh in place of the four k-points changed the cross-section by 1% on average, and moved the edge and peaks by at most 0.1 eV, though a faint peak can come or go. No larger cell was tried, and no second code has repeated a spectrum.", "lab_check": "Six measured peaks of crystalline β-Ga₂O₃, In₂O₃ and Mg(OH)₂ were compared with our nearest ones. On the scale that we had fixed beforehand, from the highest peaks of ZnO and MgO, r²SCAN's with a whole hole were 1.0 eV off on average, or 30% of the peaks' spacing, which misses our bar of 15%. That matched different peaks of MgO, so after seeing the spectra we set the scale here on ZnO alone. On it the miss is 0.5 eV (15%) with a whole hole in either functional, which is no fresh test. Half a hole does as well on the oxides, but gives no separate first peak in the hydroxide. The heights weren't checked, and we found no measured spectrum of a film like these or of a defect.", "series": "O K edges: oxygen vacancies in amorphous In–Ga–Zn oxide (In:Ga:Zn = 2:3:1)", "cell": {"name": "cell 1, site 167", "atoms_with_no_defect": "In24 Ga36 Zn12 O102", "side_Å": 13.03, "film's_density_g/cm³": 5.81}, "charge": "+2", "metals_about_the_vacant_site_in_the_perfect_film": "InGa2Zn", "atoms_within_4_Å_of_the_defect_or_described_below,_by_their_numbers_in_this_cell,_xyz_in_Å": "the vacant site: 0.00 0.00 0.00; O 159: -1.45 -0.18 1.09; Ga 46: -0.83 1.57 0.68; O 114: -0.35 -1.41 -1.44; O 100: 0.21 1.93 -0.86; Ga 56: -1.88 -1.14 -0.44; Zn 70: 1.05 -2.01 0.04; In 3: 1.99 0.93 -1.52; O 139: 2.43 -1.02 -0.75; O 171: 0.39 2.08 1.94; Ga 49: 2.01 1.12 1.96; O 73: 1.89 -0.61 2.53; O 83: 0.26 -2.76 1.70; O 161: 2.92 1.44 0.37; O 120: -2.44 2.35 0.40; Ga 34: 0.41 -1.27 -3.19; Zn 68: 0.08 -1.35 3.29; O 129: -3.46 -0.23 -0.84; O 112: 1.28 0.29 -3.43; O 145: -2.33 -2.93 -0.26; Ga 54: 0.32 3.79 -0.98", "O": "atom 159", "is": "the most changed O within 4 Å", "neighbours_(and_how_many_O_each_metal_has)": "Ga at 1.85 Å (4 O), Ga at 1.91 Å (4 O), In at 2.29 Å (5 O)", "from_the_defect_Å": 1.82, "in_the_perfect_film": "Ga at 2.01 Å (5 O), In at 2.04 Å (5 O), Ga at 2.08 Å (5 O), Ga at 2.18 Å (5 O)", "moved_from_there_Å": 0.89, "initial-state_shift_in_r²SCAN_eV": 0.85, "of_which_the_change_from_the_perfect_film_eV": 1.11, "absorption_in_the_perfect_film": {"cross-section_in_Mb_at_every_0.5_eV_from_528_eV": {"r²SCAN, whole hole": "0.00 0.00 0.00 0.00 0.00 0.01 0.05 0.12 0.24 0.40 0.64 0.94 1.22 1.20 0.90 0.64 0.54 0.62 0.68 0.63 0.62 0.64 0.63 0.60 0.62 0.62 0.58 0.53 0.49 0.51 0.53 0.45 0.39 0.40 0.37 0.31 0.30 0.34 0.37 0.37 0.38", "r²SCAN, half a hole": "0.00 0.00 0.00 0.00 0.01 0.04 0.09 0.15 0.22 0.33 0.54 0.89 1.17 1.25 1.09 0.82 0.72 0.73 0.74 0.75 0.76 0.75 0.71 0.74 0.78 0.78 0.76 0.65 0.63 0.70 0.62 0.52 0.51 0.49 0.40 0.36 0.37 0.41 0.42 0.43 0.43", "LAK, whole hole": "0.00 0.00 0.00 0.00 0.00 0.02 0.06 0.14 0.25 0.43 0.66 0.95 1.20 1.14 0.85 0.62 0.56 0.63 0.63 0.57 0.56 0.60 0.59 0.57 0.59 0.59 0.55 0.50 0.48 0.53 0.55 0.46 0.39 0.40 0.35 0.30 0.31 0.34 0.35 0.36 0.36"}, "peaks_in_eV_(and_Mb)": {"r²SCAN, whole hole": "534.2 (1.27), 536.9 (0.68), 542.8 (0.54)", "r²SCAN, half a hole": "534.4 (1.25), 538.1 (0.76), 540.6 (0.78), 542.5 (0.70)", "LAK, whole hole": "534.1 (1.22), 536.7 (0.64), 538.7 (0.60), 542.8 (0.56)"}, "edge_eV": {"r²SCAN, whole hole": 532.04, "r²SCAN, half a hole": 532.15, "LAK, whole hole": 531.98}, "mean_energy_eV": {"r²SCAN, whole hole": 538.69, "r²SCAN, half a hole": 538.94, "LAK, whole hole": 538.66}}, "absorption_with_the_defect": {"cross-section_in_Mb_at_every_0.5_eV_from_528_eV": {"r²SCAN, whole hole": "0.00 0.00 0.00 0.00 0.00 0.00 0.01 0.05 0.17 0.50 0.91 1.08 1.05 1.00 0.92 0.82 0.75 0.79 0.82 0.80 0.69 0.51 0.47 0.52 0.58 0.55 0.48 0.42 0.41 0.41 0.37 0.37 0.41 0.41 0.40 0.38 0.38 0.40 0.38 0.34 0.31", "r²SCAN, half a hole": "0.00 0.00 0.00 0.00 0.00 0.00 0.03 0.09 0.23 0.47 0.75 0.92 1.01 1.06 0.97 0.84 0.87 1.02 1.05 1.03 0.88 0.71 0.66 0.72 0.74 0.64 0.54 0.53 0.55 0.49 0.47 0.51 0.51 0.48 0.45 0.43 0.45 0.46 0.41 0.37 0.36", "LAK, whole hole": "0.00 0.00 0.00 0.00 0.00 0.00 0.02 0.06 0.20 0.57 0.94 1.03 0.97 0.93 0.88 0.79 0.72 0.77 0.80 0.78 0.65 0.48 0.45 0.50 0.55 0.54 0.48 0.43 0.42 0.40 0.36 0.37 0.40 0.41 0.38 0.37 0.38 0.39 0.38 0.33 0.31"}, "peaks_in_eV_(and_Mb)": {"r²SCAN, whole hole": "533.6 (1.08), 536.9 (0.82), 540.1 (0.58), 544.4 (0.41)", "r²SCAN, half a hole": "534.4 (1.06), 537.2 (1.05), 539.8 (0.75), 543.7 (0.51), 546.3 (0.46)", "LAK, whole hole": "533.4 (1.03), 537.0 (0.80), 540.1 (0.56), 544.3 (0.41)"}, "edge_eV": {"r²SCAN, whole hole": 532.17, "r²SCAN, half a hole": 532.06, "LAK, whole hole": 532.09}, "mean_energy_eV": {"r²SCAN, whole hole": 538.53, "r²SCAN, half a hole": 538.8, "LAK, whole hole": 538.52}}, "change_from_the_perfect_film_eV": {"edge": {"r²SCAN, whole hole": 0.12, "r²SCAN, half a hole": -0.09, "LAK, whole hole": 0.11}, "mean energy": {"r²SCAN, whole hole": -0.16, "r²SCAN, half a hole": -0.14, "LAK, whole hole": -0.15}}, "run_times": ["r²SCAN ground state, with core levels and field gradients, in VASP, 2 runs (173 to 174 atoms): 530 to 830 s each on 16 vCPUs (AMD EPYC).", "r²SCAN single point with a core hole, and its absorption at that density, in VASP, 2 runs (173 to 174 atoms): 2,185 to 2,247 s each on 16 vCPUs (AMD EPYC, Intel Xeon).", "r²SCAN single point with half a core hole, and its absorption at that density, in VASP, 2 runs (173 to 174 atoms): 1,784 to 2,540 s each on 16 vCPUs (AMD EPYC, Intel Xeon).", "LAK single point with a core hole, and its absorption at that density, in VASP, 2 runs (173 to 174 atoms): 1,804 to 2,329 s each on 16 vCPUs (AMD EPYC, Intel Xeon).", "LAK ground state, with core levels and field gradients, in VASP, 2 runs (173 to 174 atoms): 603 to 885 s each on 16 vCPUs (AMD EPYC, Intel Xeon)."]}